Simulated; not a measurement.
{"formula": "AcCrMoO6", "space_group": "P312", "property": "Bader charges", "method": {"name": "r²SCAN+U (U = 1 eV on Cr and 2.7 eV on Mo), with Bader's analysis of the density", "program": "our DFT code", "known_error": "In our tests on over 100 crystals, our DFT code's and VASP's mean charges of an element differed by 0.01 e in the median, and by about 0.3 e at most, in perchlorates, where our DFT code's match a calculation with all the electrons."}, "notes": ["A Bader charge is not an oxidation state: in a salt it's usually smaller, and in an alloy it also counts how the atoms share the space.", "Our own script averages the atoms' charges, and gives any maximum of the density on a bond between two like atoms of a non-metal or metalloid to those atoms.", "The values leave out spin–orbit coupling.", "The remaining notes are on the crystal's structure and ground state.", "In our tests on oxides, the gap in r²SCAN with a U missed measured ones by 0.5 eV on average, and was about as often too wide as too narrow.", "r²SCAN+U can choose the wrong magnetic order, or give one to a crystal that really has none."], "values": {"mean_charges_e": {"Cr": 1.89, "Ac": 2.43, "Mo": 2.92, "O": -1.21}, "mean_basin_volumes_Å3": {"Cr": 7.6, "Ac": 22.4, "Mo": 8.4, "O": 14.2}}, "structure": {"cell": {"a": 5.184, "c": 5.314}, "sites": [["Cr", "1a", 0, 0, 0], ["Ac", "1d", "1/3", "2/3", 0.5], ["Mo", "1e", "2/3", "1/3", 0], ["O", "6l", 0.3416, 0.0532, 0.7958]], "relaxed_in": "r²SCAN+U (U = 1 eV on Cr and 2.7 eV on Mo)", "starting_structure": "a calculated one from the Alexandria database"}, "ground_state": {"method": "r²SCAN+U", "program": "our DFT code", "energy_above_hull_meV_per_atom": 38, "magnetic_order": "ferromagnetic"}, "run_times": {"this_property": ["Our DFT code, r²SCAN+U single point with Bader charges (9 atoms, 8×8×8 k-mesh, spin-polarised): 78 s on 4 vCPUs (Intel Xeon)."]}}